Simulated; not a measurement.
{"formula": "Sr4Zr4O11", "space_group": "P1", "property": "band gap under pressure", "method": {"name": "r²SCAN, from cells of slightly less and more volume with the shape and atoms relaxed, at 0 K", "program": "dft", "known_error": "In our tests of r²SCAN on nine mostly stiff crystals without moments, the gap's dE/d ln V was on average 1.0 eV from the measured one and its dE/dP 7 meV per GPa, though a soft crystal's error per GPa can be many times that."}, "caution": "Some of these results are doubtful; see the notes after them.", "values": {"gap_slope_with_pressure_meV_per_GPa": 5.2, "gap_slope_with_log_volume_eV": -0.73, "least_direct_gap_slope_with_log_volume_eV": 0.05, "hydrostatic_bulk_modulus_GPa": 140}, "structure": {"cell": {"a": 5.814, "b": 5.828, "c": 8.22, "alpha": 89.85, "beta": 89.99, "gamma": 90.02}, "sites": [["Sr", "1a", 0, 0, 0], ["Sr", "1a", 0.0069, 0.0442, 0.499], ["Sr", "1a", 0.5013, 0.5521, 0.4999], ["Sr", "1a", 0.5124, 0.4985, 0.0065], ["Zr", "1a", 0.0032, 0.5232, 0.7533], ["Zr", "1a", 0.0079, 0.5227, 0.2521], ["Zr", "1a", 0.5043, 0.0225, 0.7543], ["Zr", "1a", 0.5052, 0.0242, 0.253], ["O", "1a", 0.0782, 0.5422, 0.0039], ["O", "1a", 0.2235, 0.8064, 0.2934], ["O", "1a", 0.2296, 0.7948, 0.7117], ["O", "1a", 0.2938, 0.31, 0.289], ["O", "1a", 0.4327, 0.0345, 0.0045], ["O", "1a", 0.5735, 0.014, 0.5061], ["O", "1a", 0.7272, 0.7453, 0.7972], ["O", "1a", 0.7224, 0.7385, 0.2227], ["O", "1a", 0.7749, 0.2488, 0.7937], ["O", "1a", 0.7926, 0.2374, 0.2154], ["O", "1a", 0.9391, 0.5, 0.5057]], "relaxed_in": "r²SCAN", "starting_structure": "a calculated one from the Open Quantum Materials Database"}, "ground_state": {"method": "r²SCAN", "program": "dft", "energy_above_hull_meV_per_atom": 58, "band_gap_eV": 0.59, "magnetic_order": "none"}, "notes_on_the_results": {"notes": ["With 2% less and more volume (steps of 0.02 in ln V), and the shape and atoms relaxed, the pressure changes by +2.91 and −2.67 GPa, which is a bulk modulus of 140 GPa. Each 1% of volume changes a by 0.33%, b by 0.38% and c by 0.28%, and the angles too.", "The r²SCAN gap changes by +12 meV when squeezed and by −18 meV when stretched, so dE/d ln V is −0.73 eV and dE/dP is 5.2 meV per GPa.", "The least direct gap changes by −2 meV when squeezed and by 0 meV when stretched, so its dE/d ln V is 0.05 eV and its dE/dP is −0.4 meV per GPa. The two sides differ, so that slope is rough.", "A slope of under 1 eV in the volume is within the method's error, so even its sign is unsure.", "The remaining notes are on the crystal's structure and ground state.", "At its size, the gap in r²SCAN is typically 20 to 40% too narrow, by our tests, and can be under half the real one."]}, "run_times": {"this_property": ["r²SCAN relaxation in a fixed cell, 11 runs (19 atoms, 150 k-points): from 34 s (1 step) to 2.4 min (6 steps) on 16 vCPUs (AMD EPYC), summing to 12 min.", "r²SCAN single point with band energies, 3 runs (19 atoms, 90 k-points, bands at 40 k-points): 18 to 26 s each on 16 vCPUs (AMD EPYC), summing to 65 s.", "Together these used 3.5 vCPU-hours."]}}